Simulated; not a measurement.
{"formula": "CaAlAs", "space_group": "Pnma", "property": "Bader charges", "method": {"name": "r²SCAN, with Bader's analysis of the density", "program": "our DFT code", "known_error": "In our tests on over 100 crystals, our DFT code's and VASP's mean charges of an element differed by 0.01 e in the median, and by about 0.3 e at most, in perchlorates, where our DFT code's match a calculation with all the electrons."}, "notes": ["A Bader charge is not an oxidation state: in a salt it's usually smaller, and in an alloy it also counts how the atoms share the space.", "Our own script averages the atoms' charges, and gives any maximum of the density on a bond between two like atoms of a non-metal or metalloid to those atoms.", "Electrons between the atoms, as in an electride, count as an atom's unless the density has a maximum there."], "caution": "The crystal's structure or ground state is in some doubt; see the notes after the results.", "values": {"mean_charges_e": {"Ca": 1.43, "Al": 0.66, "As": -2.09}, "mean_basin_volumes_Å3": {"Ca": 14.6, "Al": 17.9, "As": 38.7}}, "structure": {"cell": {"a": 7.236, "b": 4.535, "c": 8.674}, "sites": [["Ca", "4c", 0.1296, 0.25, 0.1684], ["Al", "4c", 0.49, 0.25, 0.9235], ["As", "4c", 0.158, 0.25, 0.8268]], "relaxed_in": "r²SCAN", "starting_structure": "a calculated one from the Alexandria database"}, "ground_state": {"method": "r²SCAN", "program": "our DFT code", "energy_above_hull_meV_per_atom": 84, "magnetic_order": "none"}, "notes_on_the_results": {"notes": ["The remaining notes are on the crystal's structure and ground state.", "The ground state's bands, in r²SCAN, touch or overlap only slightly, and that functional can close a real gap."]}, "run_times": {"this_property": ["Our DFT code, r²SCAN single point with Bader charges (12 atoms, 320 k-points): 15 s on 16 vCPUs (Intel Xeon)."]}}